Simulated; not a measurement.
{"formula": "Mn2ZrGe4O12", "space_group": "P4/nbm", "property": "Bader charges", "method": {"name": "r²SCAN+U (U = 1.7 eV on Mn), with Bader's analysis of the density", "program": "our DFT code", "known_error": "In our tests on over 100 crystals, our DFT code's and VASP's mean charges of an element differed by 0.01 e in the median, and by about 0.3 e at most, in perchlorates, where our DFT code's match a calculation with all the electrons."}, "notes": ["A Bader charge is not an oxidation state: in a salt it's usually smaller, and in an alloy it also counts how the atoms share the space.", "Our own script averages the atoms' charges, and gives any maximum of the density on a bond between two like atoms of a non-metal or metalloid to those atoms.", "The remaining notes are on the crystal's structure and ground state.", "In our tests on oxides of divalent Mn or Ni, the gap in r²SCAN with a U was mostly too narrow, by up to 1.8 eV.", "r²SCAN+U can choose the wrong magnetic order, or give one to a crystal that really has none."], "values": {"mean_charges_e": {"Mn": 1.58, "Zr": 2.76, "Ge": 2.5, "O": -1.33}, "mean_basin_volumes_Å3": {"Mn": 10.6, "Zr": 9.8, "Ge": 7.4, "O": 13.9}}, "structure": {"origin_choice": 2, "cell": {"a": 9.684, "c": 4.866}, "sites": [["Mn", "4e", 0, 0, 0], ["Zr", "2a", 0.25, 0.25, 0], ["Ge", "8l", 0.5165, 0.25, 0.5], ["O", "8m", 0.1264, 0.8736, 0.3361], ["O", "16n", 0.073, 0.1683, 0.2374]], "relaxed_in": "r²SCAN+U (U = 1.7 eV on Mn)", "starting_structure": "a calculated one from the Open Quantum Materials Database"}, "ground_state": {"method": "r²SCAN+U", "program": "our DFT code", "energy_above_hull_meV_per_atom": 0, "magnetic_order": "antiferromagnetic"}, "run_times": {"this_property": ["Our DFT code, r²SCAN+U single point with Bader charges (38 atoms, 80 k-points, spin-polarised): 57 s on 16 vCPUs (AMD EPYC)."]}}